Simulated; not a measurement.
{"formula": "C10H16O10Zn", "space_group": "P-1", "property": "band gap under pressure", "method": {"name": "r²SCAN+rVV10, from cells of slightly less and more volume with the shape and atoms relaxed, at 0 K", "program": "dft", "known_error": "In our tests of r²SCAN on nine mostly stiff crystals without moments, the gap's dE/d ln V was on average 1.0 eV from the measured one and its dE/dP 7 meV per GPa, though a soft crystal's error per GPa can be many times that."}, "notes": ["Its molecules, chains or layers are only weakly bound to one another, so the modulus, and any slope per GPa, is rough.", "The remaining notes are on the crystal's structure and ground state.", "The gap in r²SCAN+rVV10 is typically 20 to 30% too narrow, by our tests."], "values": {"gap_slope_with_pressure_meV_per_GPa": -56.7, "gap_slope_with_log_volume_eV": 1.05, "least_direct_gap_slope_with_log_volume_eV": 1.95, "hydrostatic_bulk_modulus_GPa": 18.5}, "structure": {"cell": {"a": 4.831, "b": 5.537, "c": 11.753, "alpha": 93.95, "beta": 94.43, "gamma": 94.96}, "sites": [["Zn", "1a", 0, 0, 0], ["H", "2i", 0.0392, 0.7013, 0.6462], ["H", "2i", 0.1596, 0.6877, 0.8426], ["H", "2i", 0.2181, 0.362, 0.9251], ["H", "2i", 0.278, 0.727, 0.3897], ["H", "2i", 0.3322, 0.3678, 0.5101], ["H", "2i", 0.3812, 0.9192, 0.8428], ["H", "2i", 0.4484, 0.2875, 0.0196], ["H", "2i", 0.4934, 0.5658, 0.3001], ["C", "2i", 0.0217, 0.8325, 0.5821], ["C", "2i", 0.1891, 0.2057, 0.5063], ["C", "2i", 0.1831, 0.7494, 0.2105], ["C", "2i", 0.2121, 0.038, 0.5891], ["C", "2i", 0.391, 0.7343, 0.3127], ["O", "2i", 0.0366, 0.3913, 0.7951], ["O", "2i", 0.2634, 0.8229, 0.8903], ["O", "2i", 0.2469, 0.9006, 0.1393], ["O", "2i", 0.2531, 0.3177, 1.0047], ["O", "2i", 0.411, 0.0599, 0.6789]], "relaxed_in": "r²SCAN+rVV10", "starting_structure": "a measured one from the Crystallography Open Database"}, "ground_state": {"method": "r²SCAN+rVV10", "program": "dft", "energy_above_hull_meV_per_atom": 148, "band_gap_eV": 3.35, "magnetic_order": "none"}, "notes_on_the_results": {"notes": ["With 2% less and more volume (steps of 0.02 in ln V), and the shape and atoms relaxed, the pressure changes by +0.40 and −0.34 GPa, which is a bulk modulus of 18.5 GPa. Each 1% of volume changes a by 0.23%, b by 0.64% and c by 0.20%, and the angles too.", "The r²SCAN+rVV10 gap changes by −20 meV when squeezed and by +22 meV when stretched, so dE/d ln V is 1.05 eV and dE/dP is −56.7 meV per GPa.", "The least direct gap changes by −40 meV when squeezed and by +38 meV when stretched, so its dE/d ln V is 1.95 eV and its dE/dP is −105.5 meV per GPa.", "The remaining notes are on the crystal's structure and ground state.", "Its volume ends 7% smaller than in the measured structure from which it began. The calculation leaves out thermal and zero-point expansion."]}, "run_times": {"this_property": ["r²SCAN+rVV10 relaxation in a fixed cell, 11 runs (37 atoms, 144 k-points): from 18 s (1 step) to 64 s (9 steps) on 16 vCPUs (AMD EPYC), summing to 9.0 min.", "r²SCAN+rVV10 single point with band energies, 3 runs (37 atoms, bands at 57 k-points): from 10 s to 12 s (both of those: 32 k-points) on 16 vCPUs (AMD EPYC), summing to 34 s.", "Together these used 2.6 vCPU-hours."]}}